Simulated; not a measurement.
{"material": "amorphous Hf₀.₇Ti₀.₃O₂ on 4H-SiC", "family": "amorphous insulators on GaN and silicon carbide", "design": {"channel": "4H-SiC", "host": "Hf", "guest": "Ti", "share": 0.3, "nitrogen": 0}, "what": "one periodic stack of amorphous Hf₀.₇Ti₀.₃O₂ and 4H-SiC(0001), with two interfaces", "formula": "Hf21Ti9C120H24O72Si120", "method": "Quenched from the melt with the learned potential PET-MAD, and partly relaxed in r²SCAN with the channel's inner planes held. The barriers use this stack's line-up, HSE06 edges for the channel, and dielectric-dependent PBE0 edges for the vibrating glass. The channel is two mirrored halves, whose backs are capped with hydrogen and face each other across a gap.", "check_against_measurements": {"summary": "Barriers for holes were compared with 18 photoemission values from three groups, mostly of simple oxides on GaN. A change of insulator within one group's values was 0.63 eV off, against 1.03 eV for predicting no change, but among the metal oxides alone it was hardly better than predicting no change. Barriers for electrons failed the same check (1.6 eV off, no better than no change), and oxynitrides, the interface's own dipole and the other properties are unchecked.", "properties": {"barrier for holes": {"bar": "missed, with an error in a change of 0.63 eV, where 0.5 was allowed and predicting no change gives 1.03", "least_change_taken_as_resolved": "0.65 eV"}}, "failed": {"barrier for electrons": "an error in a change of 1.63 eV, against a bar of 0.50 and 1.60 for predicting no change"}}, "caveats": ["The hybrid's gaps of these glasses can miss those of real films by about 2 eV either way. Silica's is 9.9 eV against a measured 8.9 (Afanas'ev and Stesmans, 2000), and MgO's barriers on GaN are 2.3 eV for holes and 0.1 for electrons, against a measured 1.2 and 2.8 (Supardan and colleagues, 2019)."], "caution": "Some of these results are doubtful; see the notes after them.", "against_photoemission": "This very pair wasn't compared. In the check's HfO₂ on 4H-SiC, the insulator's conduction edge over the channel's valence edge is 0.23 eV above one group's measured value, and the barrier for holes is 0.57 eV above one group's measured value. This design may miss by another amount.", "quench_ps": 14.1, "barriers_ev": {"electrons": 0.452, "holes": 1.7}, "r2scan_gap_at_one_k_point_ev": 2.014, "largest_force_left_ev_angstrom": 0.12, "structure_from_learned_potential": {"lattice_angstrom": [[9.228, 5.328, 0.0], [-9.228, 5.328, 0.0], [0.0, 0.0, 42.883]], "sites_fractional": [["Si", 0.0034, 0.5063, 0.6399], ["Si", 0.1712, 0.8385, 0.6386], ["Si", 0.0022, 0.0077, 0.6374], ["Si", 0.1685, 0.3403, 0.6403], ["Si", 0.3342, 0.6732, 0.6398], ["Si", 0.334, 0.1741, 0.6382], ["Si", 0.501, 0.5057, 0.6398], ["Si", 0.6702, 0.8407, 0.6376], ["Si", 0.5029, 0.0065, 0.6382], ["Si", 0.6713, 0.3448, 0.6398], ["Si", 0.8356, 0.6753, 0.6387], ["Si", 0.8321, 0.1729, 0.6386], ["C", 0.169, 0.6718, 0.6242], ["C", 0.3358, 0.0066, 0.6242], ["C", 0.1681, 0.1745, 0.6239], ["C", 0.3348, 0.5061, 0.6253], ["C", 0.5009, 0.8377, 0.6244], ["C", 0.5018, 0.3396, 0.6247], ["C", 0.6669, 0.671, 0.6242], ["C", 0.8357, 0.0072, 0.6234], ["C", 0.6669, 0.1746, 0.6243], ["C", 0.838, 0.5084, 0.6246], ["C", 0.0037, 0.8396, 0.6244], ["C", 0.0018, 0.3382, 0.6251], ["Si", 0.1669, 0.6673, 0.5804], ["Si", 0.3338, 0.0012, 0.5803], ["Si", 0.1668, 0.1684, 0.5802], ["Si", 0.3335, 0.501, 0.5808], ["Si", 0.4997, 0.8336, 0.5803], ["Si", 0.5004, 0.3344, 0.5806], ["Si", 0.6663, 0.6668, 0.5803], ["Si", 0.8338, 0.0014, 0.5799], ["Si", 0.6665, 0.1682, 0.5804], ["Si", 0.8343, 0.5013, 0.5806], ["Si", 0.0006, 0.8339, 0.5803], ["Si", 0.0005, 0.334, 0.5808], ["C", 0.1667, 0.5, 0.5658], ["C", 0.3333, 0.8333, 0.5658], ["C", 0.1667, 1.0, 0.5658], ["C", 0.3333, 0.3333, 0.5658], ["C", 0.5, 0.6667, 0.5658], ["C", 0.5, 0.1667, 0.5658], ["C", 0.6667, 0.5, 0.5658], ["C", 0.8333, 0.8333, 0.5658], ["C", 0.6667, 1.0, 0.5658], ["C", 0.8333, 0.3333, 0.5658], ["C", 0.0, 0.6667, 0.5658], ["C", 0.0, 0.1667, 0.5658], ["Si", 0.1667, 0.5, 0.5216], ["Si", 0.3333, 0.8333, 0.5216], ["Si", 0.1667, 1.0, 0.5216], ["Si", 0.3333, 0.3333, 0.5216], ["Si", 0.5, 0.6667, 0.5216], ["Si", 0.5, 0.1667, 0.5216], ["Si", 0.6667, 0.5, 0.5216], ["Si", 0.8333, 0.8333, 0.5216], ["Si", 0.6667, 1.0, 0.5216], ["Si", 0.8333, 0.3333, 0.5216], ["Si", 0.0, 0.6667, 0.5216], ["Si", 0.0, 0.1667, 0.5216], ["C", 0.1667, 0.6667, 0.5069], ["C", 0.3333, 0.0, 0.5069], ["C", 0.1667, 0.1667, 0.5069], ["C", 0.3333, 0.5, 0.5069], ["C", 0.5, 0.8333, 0.5069], ["C", 0.5, 0.3333, 0.5069], ["C", 0.6667, 0.6667, 0.5069], ["C", 0.8333, 0.0, 0.5069], ["C", 0.6667, 0.1667, 0.5069], ["C", 0.8333, 0.5, 0.5069], ["C", 0.0, 0.8333, 0.5069], ["C", 0.0, 0.3333, 0.5069], ["Si", 0.1667, 0.6667, 0.4629], ["Si", 0.3333, 0.0, 0.4629], ["Si", 0.1667, 0.1667, 0.4629], ["Si", 0.3333, 0.5, 0.4629], ["Si", 0.5, 0.8333, 0.4629], ["Si", 0.5, 0.3333, 0.4629], ["Si", 0.6667, 0.6667, 0.4629], ["Si", 0.8333, 0.0, 0.4629], ["Si", 0.6667, 0.1667, 0.4629], ["Si", 0.8333, 0.5, 0.4629], ["Si", 0.0, 0.8333, 0.4629], ["Si", 0.0, 0.3333, 0.4629], ["C", 1.0, 0.5, 0.4484], ["C", 0.1667, 0.8333, 0.4484], ["C", 0.0, 0.0, 0.4484], ["C", 0.1667, 0.3333, 0.4484], ["C", 0.3333, 0.6667, 0.4484], ["C", 0.3333, 0.1667, 0.4484], ["C", 0.5, 0.5, 0.4484], ["C", 0.6667, 0.8333, 0.4484], ["C", 0.5, 1.0, 0.4484], ["C", 0.6667, 0.3333, 0.4484], ["C", 0.8333, 0.6667, 0.4484], ["C", 0.8333, 0.1667, 0.4484], ["Si", 1.0, 0.5, 0.4042], ["Si", 0.1667, 0.8333, 0.4042], ["Si", 0.0, 0.0, 0.4042], ["Si", 0.1667, 0.3333, 0.4042], ["Si", 0.3333, 0.6667, 0.4042], ["Si", 0.3333, 0.1667, 0.4042], ["Si", 0.5, 0.5, 0.4042], ["Si", 0.6667, 0.8333, 0.4042], ["Si", 0.5, 1.0, 0.4042], ["Si", 0.6667, 0.3333, 0.4042], ["Si", 0.8333, 0.6667, 0.4042], ["Si", 0.8333, 0.1667, 0.4042], ["C", 0.1667, 0.6667, 0.3895], ["C", 0.3333, 0.0, 0.3895], ["C", 0.1667, 0.1667, 0.3895], ["C", 0.3333, 0.5, 0.3895], ["C", 0.5, 0.8333, 0.3895], ["C", 0.5, 0.3333, 0.3895], ["C", 0.6667, 0.6667, 0.3895], ["C", 0.8333, 0.0, 0.3895], ["C", 0.6667, 0.1667, 0.3895], ["C", 0.8333, 0.5, 0.3895], ["C", 0.0, 0.8333, 0.3895], ["C", 0.0, 0.3333, 0.3895], ["H", 0.1667, 0.6667, 0.3645], ["H", 0.3333, 0.0, 0.3645], ["H", 0.1667, 0.1667, 0.3645], ["H", 0.3333, 0.5, 0.3645], ["H", 0.5, 0.8333, 0.3645], ["H", 0.5, 0.3333, 0.3645], ["H", 0.6667, 0.6667, 0.3645], ["H", 0.8333, 0.0, 0.3645], ["H", 0.6667, 0.1667, 0.3645], ["H", 0.8333, 0.5, 0.3645], ["H", 0.0, 0.8333, 0.3645], ["H", 0.0, 0.3333, 0.3645], ["Si", 0.9932, 0.4963, 0.9997], ["Si", 0.162, 0.8347, 0.0005], ["Si", 0.9957, 0.9975, 0.0012], ["Si", 0.1658, 0.3329, 0.0], ["Si", 0.3286, 0.6668, 0.9995], ["Si", 0.3281, 0.1638, 0.9999], ["Si", 0.4998, 0.499, 0.9983], ["Si", 0.66, 0.8257, 0.9984], ["Si", 0.4946, 0.9969, 0.9998], ["Si", 0.6645, 0.3266, 0.9995], ["Si", 0.8318, 0.662, 0.9997], ["Si", 0.829, 0.1607, 0.0018], ["C", 0.1612, 0.6653, 0.0138], ["C", 0.3295, 0.9992, 0.0149], ["C", 0.1636, 0.1661, 0.0149], ["C", 0.3332, 0.5009, 0.0137], ["C", 0.4962, 0.8307, 0.0141], ["C", 0.4978, 0.3311, 0.013], ["C", 0.6649, 0.6627, 0.0138], ["C", 0.8274, 0.9934, 0.0145], ["C", 0.6622, 0.1616, 0.0152], ["C", 0.829, 0.4949, 0.0148], ["C", 0.996, 0.8308, 0.0151], ["C", 0.9984, 0.3319, 0.0143], ["Si", 0.1657, 0.6665, 0.0585], ["Si", 0.3327, 0.0, 0.0588], ["Si", 0.1663, 0.1668, 0.0589], ["Si", 0.3338, 0.5005, 0.0583], ["Si", 0.4995, 0.8328, 0.0583], ["Si", 0.4998, 0.3332, 0.0581], ["Si", 0.6661, 0.6658, 0.0582], ["Si", 0.8318, 0.9982, 0.0587], ["Si", 0.6656, 0.1657, 0.0589], ["Si", 0.8325, 0.499, 0.0587], ["Si", 0.9993, 0.8327, 0.0589], ["Si", 0.0, 0.3335, 0.0587], ["C", 0.1667, 0.5, 0.0733], ["C", 0.3333, 0.8333, 0.0733], ["C", 0.1667, 1.0, 0.0733], ["C", 0.3333, 0.3333, 0.0733], ["C", 0.5, 0.6667, 0.0733], ["C", 0.5, 0.1667, 0.0733], ["C", 0.6667, 0.5, 0.0733], ["C", 0.8333, 0.8333, 0.0733], ["C", 0.6667, 1.0, 0.0733], ["C", 0.8333, 0.3333, 0.0733], ["C", 0.0, 0.6667, 0.0733], ["C", 0.0, 0.1667, 0.0733], ["Si", 0.1667, 0.5, 0.1174], ["Si", 0.3333, 0.8333, 0.1174], ["Si", 0.1667, 1.0, 0.1174], ["Si", 0.3333, 0.3333, 0.1174], ["Si", 0.5, 0.6667, 0.1174], ["Si", 0.5, 0.1667, 0.1174], ["Si", 0.6667, 0.5, 0.1174], ["Si", 0.8333, 0.8333, 0.1174], ["Si", 0.6667, 1.0, 0.1174], ["Si", 0.8333, 0.3333, 0.1174], ["Si", 0.0, 0.6667, 0.1174], ["Si", 0.0, 0.1667, 0.1174], ["C", 0.1667, 0.6667, 0.1321], ["C", 0.3333, 0.0, 0.1321], ["C", 0.1667, 0.1667, 0.1321], ["C", 0.3333, 0.5, 0.1321], ["C", 0.5, 0.8333, 0.1321], ["C", 0.5, 0.3333, 0.1321], ["C", 0.6667, 0.6667, 0.1321], ["C", 0.8333, 0.0, 0.1321], ["C", 0.6667, 0.1667, 0.1321], ["C", 0.8333, 0.5, 0.1321], ["C", 0.0, 0.8333, 0.1321], ["C", 0.0, 0.3333, 0.1321], ["Si", 0.1667, 0.6667, 0.1762], ["Si", 0.3333, 0.0, 0.1762], ["Si", 0.1667, 0.1667, 0.1762], ["Si", 0.3333, 0.5, 0.1762], ["Si", 0.5, 0.8333, 0.1762], ["Si", 0.5, 0.3333, 0.1762], ["Si", 0.6667, 0.6667, 0.1762], ["Si", 0.8333, 0.0, 0.1762], ["Si", 0.6667, 0.1667, 0.1762], ["Si", 0.8333, 0.5, 0.1762], ["Si", 0.0, 0.8333, 0.1762], ["Si", 0.0, 0.3333, 0.1762], ["C", 1.0, 0.5, 0.1907], ["C", 0.1667, 0.8333, 0.1907], ["C", 0.0, 0.0, 0.1907], ["C", 0.1667, 0.3333, 0.1907], ["C", 0.3333, 0.6667, 0.1907], ["C", 0.3333, 0.1667, 0.1907], ["C", 0.5, 0.5, 0.1907], ["C", 0.6667, 0.8333, 0.1907], ["C", 0.5, 1.0, 0.1907], ["C", 0.6667, 0.3333, 0.1907], ["C", 0.8333, 0.6667, 0.1907], ["C", 0.8333, 0.1667, 0.1907], ["Si", 1.0, 0.5, 0.2349], ["Si", 0.1667, 0.8333, 0.2349], ["Si", 0.0, 0.0, 0.2349], ["Si", 0.1667, 0.3333, 0.2349], ["Si", 0.3333, 0.6667, 0.2349], ["Si", 0.3333, 0.1667, 0.2349], ["Si", 0.5, 0.5, 0.2349], ["Si", 0.6667, 0.8333, 0.2349], ["Si", 0.5, 1.0, 0.2349], ["Si", 0.6667, 0.3333, 0.2349], ["Si", 0.8333, 0.6667, 0.2349], ["Si", 0.8333, 0.1667, 0.2349], ["C", 0.1667, 0.6667, 0.2496], ["C", 0.3333, 0.0, 0.2496], ["C", 0.1667, 0.1667, 0.2496], ["C", 0.3333, 0.5, 0.2496], ["C", 0.5, 0.8333, 0.2496], ["C", 0.5, 0.3333, 0.2496], ["C", 0.6667, 0.6667, 0.2496], ["C", 0.8333, 0.0, 0.2496], ["C", 0.6667, 0.1667, 0.2496], ["C", 0.8333, 0.5, 0.2496], ["C", 0.0, 0.8333, 0.2496], ["C", 0.0, 0.3333, 0.2496], ["H", 0.1667, 0.6667, 0.2745], ["H", 0.3333, 0.0, 0.2745], ["H", 0.1667, 0.1667, 0.2745], ["H", 0.3333, 0.5, 0.2745], ["H", 0.5, 0.8333, 0.2745], ["H", 0.5, 0.3333, 0.2745], ["H", 0.6667, 0.6667, 0.2745], ["H", 0.8333, 0.0, 0.2745], ["H", 0.6667, 0.1667, 0.2745], ["H", 0.8333, 0.5, 0.2745], ["H", 0.0, 0.8333, 0.2745], ["H", 0.0, 0.3333, 0.2745], ["O", 0.1998, 0.7301, 0.8152], ["O", 0.7983, 0.4113, 0.9062], ["Hf", 0.6378, 0.4881, 0.7931], ["Hf", 0.6854, 0.5237, 0.7056], ["O", 0.4399, 0.3006, 0.8931], ["Hf", 0.9556, 0.0469, 0.8239], ["O", 0.179, 0.3453, 0.9612], ["O", 0.5675, 0.7083, 0.8729], ["O", 0.7685, 0.857, 0.8359], ["O", 0.5979, 0.494, 0.8379], ["O", 0.531, 0.8895, 0.7275], ["O", 0.9831, 0.8783, 0.7246], ["O", 0.334, 0.9821, 0.7269], ["O", 0.8026, 0.0308, 0.7278], ["Ti", 0.3607, 0.8358, 0.7077], ["O", 0.9847, 0.4885, 0.9606], ["O", 0.6878, 0.8587, 0.6752], ["O", 0.9755, 0.3579, 0.7379], ["O", 0.2364, 0.6946, 0.7361], ["O", 0.6951, 0.1265, 0.9034], ["Ti", 0.8984, 0.2781, 0.7757], ["Hf", 0.5608, 0.6804, 0.9225], ["O", 0.7667, 0.8935, 0.9036], ["Hf", 0.997, 0.5944, 0.8287], ["Hf", 0.9234, 0.6198, 0.9237], ["O", 0.4057, 0.1051, 0.8442], ["O", 0.7305, 0.0944, 0.7871], ["O", 0.3392, 0.5053, 0.913], ["Hf", 0.8766, 0.2964, 0.8723], ["O", 0.9808, 0.8278, 0.911], ["Hf", 0.3287, 0.8548, 0.9313], ["O", 0.3131, 0.1629, 0.9613], ["O", 0.7698, 0.5565, 0.7488], ["O", 0.475, 0.9883, 0.962], ["O", 0.6831, 0.3738, 0.6773], ["Hf", 0.4529, 0.1844, 0.7538], ["Ti", 0.6447, 0.9444, 0.8845], ["O", 0.5056, 0.3696, 0.727], ["O", 0.6408, 0.7998, 0.961], ["O", 0.1895, 0.2061, 0.8364], ["Ti", 0.3332, 0.3447, 0.7095], ["O", 0.8819, 0.9376, 0.7817], ["Hf", 0.1556, 0.4927, 0.9314], ["Hf", 0.2564, 0.3545, 0.8034], ["O", 0.1904, 0.8505, 0.6768], ["O", 0.7139, 0.7548, 0.7318], ["Hf", 0.1386, 0.493, 0.7119], ["O", 0.701, 0.2888, 0.8494], ["Hf", 0.6645, 0.8826, 0.7647], ["O", 0.6235, 0.1849, 0.7299], ["O", 0.8685, 0.1275, 0.8527], ["O", 0.6232, 0.6798, 0.788], ["Ti", 0.7819, 0.2559, 0.9366], ["Hf", 0.8974, 0.7671, 0.7658], ["Hf", 0.5651, 0.1084, 0.8195], ["O", 0.1363, 0.661, 0.9143], ["Ti", 0.6702, 0.0801, 0.7064], ["O", 0.5621, 0.9377, 0.8451], ["Hf", 0.5299, 0.7255, 0.827], ["O", 0.0392, 0.2399, 0.7923], ["O", 0.1631, 0.8495, 0.9615], ["O", 0.6153, 0.2835, 0.7877], ["O", 0.3159, 0.1764, 0.6763], ["O", 0.1821, 0.3557, 0.679], ["O", 0.3979, 0.0179, 0.7861], ["O", 0.4951, 0.4938, 0.959], ["O", 0.5053, 0.9988, 0.6766], ["O", 0.4141, 0.3396, 0.7838], ["Hf", 0.6436, 0.4209, 0.8755], ["O", 0.9766, 0.3219, 0.9143], ["O", 0.2732, 0.976, 0.9054], ["O", 0.0039, 0.9974, 0.9632], ["O", 0.0375, 0.4689, 0.8556], ["O", 0.4797, 0.8197, 0.789], ["O", 0.3114, 0.6684, 0.9608], ["O", 0.6734, 0.3105, 0.9615], ["O", 0.2504, 0.1726, 0.7341], ["O", 0.0196, 0.5097, 0.6774], ["O", 0.1637, 0.1468, 0.9094], ["O", 0.9276, 0.4292, 0.7976], ["Hf", 0.8261, 0.7825, 0.8732], ["Ti", 0.8299, 0.8991, 0.7047], ["O", 0.8253, 0.157, 0.9638], ["O", 0.8253, 0.6859, 0.6767], ["O", 0.8842, 0.6205, 0.8669], ["Ti", 0.2698, 0.8182, 0.7789], ["Hf", 0.1731, 0.0004, 0.7049], ["Hf", 0.2509, 0.0978, 0.8686], ["O", 0.3424, 0.5427, 0.8215], ["O", 0.695, 0.6006, 0.9055], ["O", 0.485, 0.8323, 0.9098], ["O", 0.2862, 0.4485, 0.7335], ["Hf", 0.3375, 0.3235, 0.9311], ["O", 0.0056, 0.0079, 0.6757], ["O", 0.8431, 0.6525, 0.9622], ["O", 0.5009, 0.5005, 0.6785], ["Ti", 0.1159, 0.982, 0.9339], ["O", 0.3265, 0.6799, 0.6785], ["O", 0.8552, 0.6403, 0.805], ["O", 0.8124, 0.1724, 0.6761], ["O", 0.1058, 0.8195, 0.7701], ["O", 0.0336, 0.9457, 0.8533]]}, "structure_after_r2scan": {"lattice_angstrom": [[9.228, 5.328, 0.0], [-9.228, 5.328, 0.0], [0.0, 0.0, 42.883]], "sites_fractional": [["Si", 0.0044, 0.5031, 0.6405], ["Si", 0.1714, 0.8346, 0.6387], ["Si", 0.0029, 0.0037, 0.6378], ["Si", 0.1693, 0.337, 0.6406], ["Si", 0.3344, 0.6693, 0.6397], ["Si", 0.3337, 0.17, 0.6387], ["Si", 0.5004, 0.5018, 0.6401], ["Si", 0.6698, 0.8379, 0.6375], ["Si", 0.503, 0.002, 0.6385], ["Si", 0.6716, 0.3414, 0.6398], ["Si", 0.8351, 0.6719, 0.6385], ["Si", 0.8336, 0.1699, 0.6385], ["C", 0.1691, 0.6684, 0.6245], ["C", 0.3363, 0.0037, 0.6247], ["C", 0.1683, 0.1714, 0.6244], ["C", 0.3348, 0.5027, 0.6255], ["C", 0.5008, 0.8346, 0.6243], ["C", 0.5015, 0.3361, 0.625], ["C", 0.6662, 0.6682, 0.6244], ["C", 0.8365, 0.0042, 0.6237], ["C", 0.6673, 0.1712, 0.6247], ["C", 0.8388, 0.5056, 0.625], ["C", 0.0039, 0.8363, 0.6245], ["C", 0.0026, 0.3357, 0.6254], ["Si", 0.1668, 0.6667, 0.5805], ["Si", 0.3341, 0.0008, 0.5804], ["Si", 0.1667, 0.1679, 0.5804], ["Si", 0.3335, 0.5004, 0.5809], ["Si", 0.4997, 0.833, 0.5803], ["Si", 0.5002, 0.3337, 0.5807], ["Si", 0.6659, 0.6663, 0.5804], ["Si", 0.8341, 0.0009, 0.58], ["Si", 0.6664, 0.1676, 0.5805], ["Si", 0.8347, 0.5011, 0.5808], ["Si", 0.0007, 0.8333, 0.5804], ["Si", 0.0007, 0.3337, 0.5809], ["C", 0.1667, 0.5, 0.5658], ["C", 0.3333, 0.8333, 0.5658], ["C", 0.1667, 1.0, 0.5658], ["C", 0.3333, 0.3333, 0.5658], ["C", 0.5, 0.6667, 0.5658], ["C", 0.5, 0.1667, 0.5658], ["C", 0.6667, 0.5, 0.5658], ["C", 0.8333, 0.8333, 0.5658], ["C", 0.6667, 1.0, 0.5658], ["C", 0.8333, 0.3333, 0.5658], ["C", 0.0, 0.6667, 0.5658], ["C", 0.0, 0.1667, 0.5658], ["Si", 0.1667, 0.5, 0.5216], ["Si", 0.3333, 0.8333, 0.5216], ["Si", 0.1667, 1.0, 0.5216], ["Si", 0.3333, 0.3333, 0.5216], ["Si", 0.5, 0.6667, 0.5216], ["Si", 0.5, 0.1667, 0.5216], ["Si", 0.6667, 0.5, 0.5216], ["Si", 0.8333, 0.8333, 0.5216], ["Si", 0.6667, 1.0, 0.5216], ["Si", 0.8333, 0.3333, 0.5216], ["Si", 0.0, 0.6667, 0.5216], ["Si", 0.0, 0.1667, 0.5216], ["C", 0.1667, 0.6667, 0.5069], ["C", 0.3333, 0.0, 0.5069], ["C", 0.1667, 0.1667, 0.5069], ["C", 0.3333, 0.5, 0.5069], ["C", 0.5, 0.8333, 0.5069], ["C", 0.5, 0.3333, 0.5069], ["C", 0.6667, 0.6667, 0.5069], ["C", 0.8333, 0.0, 0.5069], ["C", 0.6667, 0.1667, 0.5069], ["C", 0.8333, 0.5, 0.5069], ["C", 0.0, 0.8333, 0.5069], ["C", 0.0, 0.3333, 0.5069], ["Si", 0.1667, 0.6667, 0.4629], ["Si", 0.3333, 0.0, 0.4629], ["Si", 0.1667, 0.1667, 0.4629], ["Si", 0.3333, 0.5, 0.4629], ["Si", 0.5, 0.8333, 0.4629], ["Si", 0.5, 0.3333, 0.4629], ["Si", 0.6667, 0.6667, 0.4629], ["Si", 0.8333, 0.0, 0.4629], ["Si", 0.6667, 0.1667, 0.4629], ["Si", 0.8333, 0.5, 0.4629], ["Si", 0.0, 0.8333, 0.4629], ["Si", 0.0, 0.3333, 0.4629], ["C", 1.0, 0.5, 0.4484], ["C", 0.1667, 0.8333, 0.4484], ["C", 0.0, 0.0, 0.4484], ["C", 0.1667, 0.3333, 0.4484], ["C", 0.3333, 0.6667, 0.4484], ["C", 0.3333, 0.1667, 0.4484], ["C", 0.5, 0.5, 0.4484], ["C", 0.6667, 0.8333, 0.4484], ["C", 0.5, 1.0, 0.4484], ["C", 0.6667, 0.3333, 0.4484], ["C", 0.8333, 0.6667, 0.4484], ["C", 0.8333, 0.1667, 0.4484], ["Si", 1.0, 0.5, 0.4042], ["Si", 0.1667, 0.8333, 0.4042], ["Si", 0.0, 0.0, 0.4042], ["Si", 0.1667, 0.3333, 0.4042], ["Si", 0.3333, 0.6667, 0.4042], ["Si", 0.3333, 0.1667, 0.4042], ["Si", 0.5, 0.5, 0.4042], ["Si", 0.6667, 0.8333, 0.4042], ["Si", 0.5, 1.0, 0.4042], ["Si", 0.6667, 0.3333, 0.4042], ["Si", 0.8333, 0.6667, 0.4042], ["Si", 0.8333, 0.1667, 0.4042], ["C", 0.1667, 0.6667, 0.3895], ["C", 0.3333, 0.0, 0.3895], ["C", 0.1667, 0.1667, 0.3895], ["C", 0.3333, 0.5, 0.3895], ["C", 0.5, 0.8333, 0.3895], ["C", 0.5, 0.3333, 0.3895], ["C", 0.6667, 0.6667, 0.3895], ["C", 0.8333, 0.0, 0.3895], ["C", 0.6667, 0.1667, 0.3895], ["C", 0.8333, 0.5, 0.3895], ["C", 0.0, 0.8333, 0.3895], ["C", 0.0, 0.3333, 0.3895], ["H", 0.1667, 0.6667, 0.3645], ["H", 0.3333, 0.0, 0.3645], ["H", 0.1667, 0.1667, 0.3645], ["H", 0.3333, 0.5, 0.3645], ["H", 0.5, 0.8333, 0.3645], ["H", 0.5, 0.3333, 0.3645], ["H", 0.6667, 0.6667, 0.3645], ["H", 0.8333, 0.0, 0.3645], ["H", 0.6667, 0.1667, 0.3645], ["H", 0.8333, 0.5, 0.3645], ["H", 0.0, 0.8333, 0.3645], ["H", 0.0, 0.3333, 0.3645], ["Si", 0.9946, 0.496, 0.9999], ["Si", 0.1634, 0.834, 0.0008], ["Si", 0.9969, 0.9966, 0.0011], ["Si", 0.1666, 0.3318, 0.9998], ["Si", 0.3289, 0.6649, 0.9995], ["Si", 0.329, 0.1628, 0.0001], ["Si", 0.501, 0.4978, 0.9984], ["Si", 0.6602, 0.824, 0.9984], ["Si", 0.4954, 0.9958, 0.0], ["Si", 0.6657, 0.3252, 0.9995], ["Si", 0.8322, 0.6609, 0.0001], ["Si", 0.8296, 0.1598, 0.0019], ["C", 0.1622, 0.6646, 0.014], ["C", 0.3306, 0.9986, 0.0151], ["C", 0.1644, 0.1653, 0.0148], ["C", 0.3339, 0.4995, 0.0136], ["C", 0.4967, 0.8295, 0.014], ["C", 0.4987, 0.3298, 0.013], ["C", 0.6656, 0.6618, 0.014], ["C", 0.8284, 0.9924, 0.0143], ["C", 0.663, 0.1605, 0.0154], ["C", 0.8298, 0.4941, 0.0149], ["C", 0.9967, 0.83, 0.0151], ["C", 0.9992, 0.331, 0.0141], ["Si", 0.1657, 0.6664, 0.0585], ["Si", 0.3329, 1.0, 0.0588], ["Si", 0.1663, 0.1667, 0.0587], ["Si", 0.334, 0.5003, 0.0582], ["Si", 0.4995, 0.8326, 0.0582], ["Si", 0.5, 0.3329, 0.058], ["Si", 0.6662, 0.6656, 0.0582], ["Si", 0.8318, 0.9978, 0.0585], ["Si", 0.6656, 0.1654, 0.0589], ["Si", 0.8326, 0.4987, 0.0587], ["Si", 0.9993, 0.8326, 0.0589], ["Si", 0.0002, 0.3333, 0.0585], ["C", 0.1667, 0.5, 0.0733], ["C", 0.3333, 0.8333, 0.0733], ["C", 0.1667, 1.0, 0.0733], ["C", 0.3333, 0.3333, 0.0733], ["C", 0.5, 0.6667, 0.0733], ["C", 0.5, 0.1667, 0.0733], ["C", 0.6667, 0.5, 0.0733], ["C", 0.8333, 0.8333, 0.0733], ["C", 0.6667, 1.0, 0.0733], ["C", 0.8333, 0.3333, 0.0733], ["C", 0.0, 0.6667, 0.0733], ["C", 0.0, 0.1667, 0.0733], ["Si", 0.1667, 0.5, 0.1174], ["Si", 0.3333, 0.8333, 0.1174], ["Si", 0.1667, 1.0, 0.1174], ["Si", 0.3333, 0.3333, 0.1174], ["Si", 0.5, 0.6667, 0.1174], ["Si", 0.5, 0.1667, 0.1174], ["Si", 0.6667, 0.5, 0.1174], ["Si", 0.8333, 0.8333, 0.1174], ["Si", 0.6667, 1.0, 0.1174], ["Si", 0.8333, 0.3333, 0.1174], ["Si", 0.0, 0.6667, 0.1174], ["Si", 0.0, 0.1667, 0.1174], ["C", 0.1667, 0.6667, 0.1321], ["C", 0.3333, 0.0, 0.1321], ["C", 0.1667, 0.1667, 0.1321], ["C", 0.3333, 0.5, 0.1321], ["C", 0.5, 0.8333, 0.1321], ["C", 0.5, 0.3333, 0.1321], ["C", 0.6667, 0.6667, 0.1321], ["C", 0.8333, 0.0, 0.1321], ["C", 0.6667, 0.1667, 0.1321], ["C", 0.8333, 0.5, 0.1321], ["C", 0.0, 0.8333, 0.1321], ["C", 0.0, 0.3333, 0.1321], ["Si", 0.1667, 0.6667, 0.1762], ["Si", 0.3333, 0.0, 0.1762], ["Si", 0.1667, 0.1667, 0.1762], ["Si", 0.3333, 0.5, 0.1762], ["Si", 0.5, 0.8333, 0.1762], ["Si", 0.5, 0.3333, 0.1762], ["Si", 0.6667, 0.6667, 0.1762], ["Si", 0.8333, 0.0, 0.1762], ["Si", 0.6667, 0.1667, 0.1762], ["Si", 0.8333, 0.5, 0.1762], ["Si", 0.0, 0.8333, 0.1762], ["Si", 0.0, 0.3333, 0.1762], ["C", 1.0, 0.5, 0.1907], ["C", 0.1667, 0.8333, 0.1907], ["C", 0.0, 0.0, 0.1907], ["C", 0.1667, 0.3333, 0.1907], ["C", 0.3333, 0.6667, 0.1907], ["C", 0.3333, 0.1667, 0.1907], ["C", 0.5, 0.5, 0.1907], ["C", 0.6667, 0.8333, 0.1907], ["C", 0.5, 1.0, 0.1907], ["C", 0.6667, 0.3333, 0.1907], ["C", 0.8333, 0.6667, 0.1907], ["C", 0.8333, 0.1667, 0.1907], ["Si", 1.0, 0.5, 0.2349], ["Si", 0.1667, 0.8333, 0.2349], ["Si", 0.0, 0.0, 0.2349], ["Si", 0.1667, 0.3333, 0.2349], ["Si", 0.3333, 0.6667, 0.2349], ["Si", 0.3333, 0.1667, 0.2349], ["Si", 0.5, 0.5, 0.2349], ["Si", 0.6667, 0.8333, 0.2349], ["Si", 0.5, 1.0, 0.2349], ["Si", 0.6667, 0.3333, 0.2349], ["Si", 0.8333, 0.6667, 0.2349], ["Si", 0.8333, 0.1667, 0.2349], ["C", 0.1667, 0.6667, 0.2496], ["C", 0.3333, 0.0, 0.2496], ["C", 0.1667, 0.1667, 0.2496], ["C", 0.3333, 0.5, 0.2496], ["C", 0.5, 0.8333, 0.2496], ["C", 0.5, 0.3333, 0.2496], ["C", 0.6667, 0.6667, 0.2496], ["C", 0.8333, 0.0, 0.2496], ["C", 0.6667, 0.1667, 0.2496], ["C", 0.8333, 0.5, 0.2496], ["C", 0.0, 0.8333, 0.2496], ["C", 0.0, 0.3333, 0.2496], ["H", 0.1667, 0.6667, 0.2745], ["H", 0.3333, 0.0, 0.2745], ["H", 0.1667, 0.1667, 0.2745], ["H", 0.3333, 0.5, 0.2745], ["H", 0.5, 0.8333, 0.2745], ["H", 0.5, 0.3333, 0.2745], ["H", 0.6667, 0.6667, 0.2745], ["H", 0.8333, 0.0, 0.2745], ["H", 0.6667, 0.1667, 0.2745], ["H", 0.8333, 0.5, 0.2745], ["H", 0.0, 0.8333, 0.2745], ["H", 0.0, 0.3333, 0.2745], ["O", 0.2066, 0.7102, 0.8123], ["O", 0.7987, 0.4093, 0.9069], ["Hf", 0.6587, 0.4666, 0.7925], ["Hf", 0.6826, 0.5161, 0.7054], ["O", 0.4484, 0.3043, 0.8922], ["Hf", 0.9694, 0.0394, 0.8219], ["O", 0.1815, 0.3444, 0.961], ["O", 0.5434, 0.7028, 0.8717], ["O", 0.7812, 0.8427, 0.8366], ["O", 0.6065, 0.5005, 0.8367], ["O", 0.5302, 0.872, 0.7291], ["O", 0.9821, 0.855, 0.7243], ["O", 0.3347, 0.9693, 0.7274], ["O", 0.8082, 0.0095, 0.7269], ["Ti", 0.3675, 0.8264, 0.7074], ["O", 0.9885, 0.4905, 0.9608], ["O", 0.6853, 0.856, 0.6755], ["O", 0.9778, 0.3553, 0.7387], ["O", 0.2363, 0.6832, 0.7365], ["O", 0.7033, 0.1217, 0.9026], ["Ti", 0.8986, 0.2609, 0.7757], ["Hf", 0.5657, 0.6777, 0.9221], ["O", 0.7604, 0.875, 0.9025], ["Hf", 0.0119, 0.5787, 0.83], ["Hf", 0.9276, 0.6139, 0.9255], ["O", 0.419, 0.1059, 0.8438], ["O", 0.739, 0.0745, 0.7865], ["O", 0.3416, 0.5015, 0.913], ["Hf", 0.8824, 0.2847, 0.8719], ["O", 0.9899, 0.8241, 0.9128], ["Hf", 0.3294, 0.8539, 0.9316], ["O", 0.3144, 0.1616, 0.9613], ["O", 0.7723, 0.5345, 0.7477], ["O", 0.4761, 0.9873, 0.9623], ["O", 0.6845, 0.3697, 0.6772], ["Hf", 0.4687, 0.1687, 0.7523], ["Ti", 0.6365, 0.9281, 0.8841], ["O", 0.5044, 0.3496, 0.7252], ["O", 0.6407, 0.7952, 0.9611], ["O", 0.2019, 0.1861, 0.8278], ["Ti", 0.3317, 0.3279, 0.7094], ["O", 0.8861, 0.9183, 0.781], ["Hf", 0.1577, 0.4897, 0.9302], ["Hf", 0.2627, 0.3286, 0.7909], ["O", 0.1906, 0.843, 0.677], ["O", 0.7102, 0.7297, 0.7299], ["Hf", 0.1394, 0.482, 0.7122], ["O", 0.7151, 0.2961, 0.8487], ["Hf", 0.6731, 0.8656, 0.7657], ["O", 0.6347, 0.1672, 0.7286], ["O", 0.9039, 0.1365, 0.8508], ["O", 0.6544, 0.6583, 0.7854], ["Ti", 0.78, 0.2487, 0.9361], ["Hf", 0.8946, 0.7459, 0.7656], ["Hf", 0.5759, 0.1051, 0.8192], ["O", 0.1394, 0.661, 0.9151], ["Ti", 0.679, 0.0596, 0.7053], ["O", 0.5921, 0.9668, 0.8466], ["Hf", 0.5422, 0.67, 0.8261], ["O", 0.0381, 0.2139, 0.7873], ["O", 0.1668, 0.8497, 0.9619], ["O", 0.6433, 0.2685, 0.7847], ["O", 0.3139, 0.1674, 0.6771], ["O", 0.1843, 0.3488, 0.6799], ["O", 0.4143, 0.002, 0.7853], ["O", 0.4985, 0.4906, 0.9592], ["O", 0.5061, 0.9871, 0.6771], ["O", 0.4377, 0.3142, 0.7826], ["Hf", 0.6546, 0.4238, 0.875], ["O", 0.9744, 0.3151, 0.9153], ["O", 0.281, 0.9797, 0.9053], ["O", 0.0089, 0.9973, 0.9631], ["O", 0.0504, 0.4703, 0.8619], ["O", 0.5093, 0.7939, 0.7945], ["O", 0.3094, 0.6637, 0.9609], ["O", 0.675, 0.3073, 0.9617], ["O", 0.2483, 0.1592, 0.7352], ["O", 0.0227, 0.5037, 0.6783], ["O", 0.1713, 0.149, 0.9085], ["O", 0.9405, 0.4011, 0.803], ["Hf", 0.8562, 0.7896, 0.8739], ["Ti", 0.8292, 0.8746, 0.7032], ["O", 0.824, 0.1536, 0.9641], ["O", 0.8227, 0.6827, 0.6767], ["O", 0.8919, 0.6175, 0.8661], ["Ti", 0.2659, 0.8084, 0.7766], ["Hf", 0.1716, 0.9875, 0.7055], ["Hf", 0.2659, 0.1078, 0.867], ["O", 0.3489, 0.5021, 0.8142], ["O", 0.6983, 0.6003, 0.9038], ["O", 0.4848, 0.8277, 0.9116], ["O", 0.2774, 0.4203, 0.7377], ["Hf", 0.3429, 0.3227, 0.9308], ["O", 0.0069, 0.9982, 0.6763], ["O", 0.8418, 0.6497, 0.9625], ["O", 0.4976, 0.493, 0.6791], ["Ti", 0.1251, 0.9866, 0.9341], ["O", 0.3292, 0.6717, 0.6787], ["O", 0.873, 0.6154, 0.8034], ["O", 0.8177, 0.167, 0.6763], ["O", 0.1122, 0.8257, 0.7717], ["O", 0.0508, 0.9483, 0.8548]]}, "definitions": "The barrier for holes is the channel's valence edge less the insulator's, and that for electrons is the insulator's conduction edge less the channel's. By our own rule, the glass's valence edge passes over one filled level for every 20 anions, which in oxides usually puts it 0.2 to 0.7 eV under the highest, and with nitrogen can put it further. Its conduction edge passes over up to as many empty levels that are spread over fewer than ten atoms.", "notes_on_the_results": {"known_limit": "Against 12 measured cases on GaN and SiC, ten of this method's conduction edges were within about 0.8 eV, as often high as low. MgO's was about 3 eV too low, and that of an oxide of Al and Ti 1.5 eV too high. So a change in the barrier for electrons between insulators was no better than predicting none. "}, "run_times": ["r²SCAN and HSE06 on the channel's crystal (8 atoms): 8 s on 16 vCPUs (Intel Xeon).", "melt, quench and vibrations of the glass with PET-MAD, 6 runs (99 atoms): 1,071 to 1,687 s each on 4 vCPUs (AMD EPYC, Intel Xeon).", "r²SCAN relaxation of the glass in the DFT code, 6 runs (99 atoms): 210 to 593 s each on 16 vCPUs (AMD EPYC).", "levels of the glass in the DFT code, once with HSE06 and twice with dielectric-dependent PBE0, 6 runs (99 atoms): 359 to 707 s each on 16 vCPUs (AMD EPYC, Intel Xeon).", "melt and quench of the insulator on the channel with PET-MAD, 10 runs (270 atoms): 765 to 1,961 s each on 16 vCPUs (AMD EPYC, Intel Xeon).", "r²SCAN relaxation of the stack in the DFT code, 10 runs (366 atoms): 201 to 482 s each on 16 vCPUs (AMD EPYC)."]}